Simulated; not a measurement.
{"formula": "Al4SiO8", "space_group": "C2/m", "property": "point defect", "of": {"defect": "N on O's site", "site": ["O", "4i", 0.3558, 0, 0.5391]}, "method": {"name": "HSE06 supercell at one k-point, with the atoms held where r²SCAN left them after a search in PBEsol, and corrected for its size", "program": "VASP 6.6.1, with our DFT code for the band gap and the permittivities, and pydefect 0.10.1 for the correction"}, "notes": ["Only the nearest neighbours are listed, so longer bonds may be left out.", "The remaining notes are on the crystal's structure and ground state.", "The gap in r²SCAN is typically 20 to 30% too narrow, by our tests."], "caution": "Some of these results are doubtful; see the notes after them.", "structure": {"cell": {"a": 11.779, "b": 2.854, "c": 9.036, "beta": 125.56}, "sites": [["Al", "4i", 0.2415, 0, 0.6399], ["Al", "4i", 0.4611, 0, 0.2804], ["Si", "2a", 0, 0, 0], ["O", "4i", 0.1116, 0, 0.6974], ["O", "4i", 0.1577, 0, 0.2116], ["O", "4i", 0.3558, 0, 0.5391], ["O", "4i", 0.4427, 0, 0.0728]], "relaxed_in": "r²SCAN", "starting_structure": "a calculated one from the Open Quantum Materials Database"}, "values": {"host_band_gap_eV": 6.63, "stable_charges": null, "transition_levels": [{"charges": "+2/0", "above_valence_band_eV": null, "below_conduction_band_eV": null}, {"charges": "0/-1", "above_valence_band_eV": 1.88, "below_conduction_band_eV": 4.75}]}, "ground_state": {"method": "r²SCAN", "program": "our DFT code", "energy_above_hull_meV_per_atom": 61, "magnetic_order": "none"}, "notes_on_the_results": {"notes": ["Charges from +3 to −1 were calculated, in a supercell of 104 atoms whose images lie 10.7 Å apart. There, at one mean-value k-point, away from Γ, VASP relaxed 16 defect structures with PBEsol, and then, with r²SCAN, the best at each charge that the defect held. A relaxation stops, often at its first step in the second functional, once it is predicted to gain under 4 meV more in the first or 8 meV in the second, and that gain is counted. One that runs out of steps may have up to 50 meV left. The size correction (after Kumagai and Oba) uses a static permittivity of 7.1 to 10.0 by axis. Of three sites it is on the one that is lowest at a charge of −1, by 0.36 and 0.52 eV in PBEsol. Its other charges were started only there, and on another site its levels may differ. Of the four sites that O has, only three were calculated.", "VASP then ran HSE06 on four of the defect's structures and on the perfect cell, with the atoms held. Those are the states that were stable in r²SCAN or might become so, and the hybrid hasn't tested any other charge. The valence-band top is the perfect cell's highest level, moved by r²SCAN's step from its k-point to the true top, and the gap of 6.6 eV is HSE06's by our DFT code.", "The study in r²SCAN has these doubts. The closed shell at a charge of +1 came out unstable beside a stable open one, from whose structure it wasn't started. So a lower form or spin of it may have been missed, and its energy and levels aren't settled. The hybrid ran only on its structures, so a level beside a charge of +1 isn't settled here either.", "As the Fermi level rises through the gap, the defect's charge seems to go from +2 to 0, then −1. (+2/0) isn't settled, and came out 0.32 eV above the valence-band top and 6.31 eV below the conduction-band bottom. It takes more than one electron at once (negative U), and there the charge +1 lies 0.14 eV higher. (0/−1) lies 1.88 eV above the valence-band top and 4.75 eV below the conduction-band bottom.", "Counting from the valence-band top, the study from r²SCAN's energies, in the same gap, has (+2/0) at 0.32 eV; (0/−1) at 2.06 eV. Not all of that study's levels are settled.", "At a charge of −1, it has 4 Al at 1.78 to 1.92 Å, where O had 4 Al at 1.80 to 2.02 Å. At a charge of 0, with one unpaired electron and 73% of the atoms' spin on one N, it has 4 Al at 1.84 to 2.22 Å, where O had 4 Al at 1.80 to 2.02 Å. At a charge of +2, with one unpaired electron and 62% of the atoms' spin on one N, it has 1 O at 1.46 Å and 2 Al at 2.00 Å, where O had 4 Al at 1.80 to 2.02 Å (of which 2 Al are now 2.11 to 2.29 Å away), and one O atom has moved 0.8 Å towards the defect's site.", "At a charge of +2, HSE06 leaves a force of 0.9 eV/Å, net of any in the perfect cell, on an atom, so that state might gain up to some tenths of an eV by relaxing.", "HSE06 often makes so wide a gap too narrow, by a few tenths of an eV or, in the widest, by over 2 eV, so levels may lie further from one edge or both than is given, and one just inside the true gap may be missed."], "on_the_method": {"known_error": "Only two deep acceptors' levels were checked, which were 0.06 and 0.13 eV deeper than measured."}}, "run_times": {"this_property": ["Our DFT code, r²SCAN single point (13 atoms, 80 k-points): 5 s on 4 vCPUs (Intel Xeon 6975P-C).", "Our DFT code, HSE06 single point with band energies (13 atoms, 48 k-points, bands at 1 k-point): 3.9 min on 16 vCPUs (AMD EPYC).", "Our DFT code, r²SCAN single point with band energies (13 atoms, 144 k-points, bands at 4 k-points): 7 s on 4 vCPUs (AMD EPYC).", "Our DFT code, r²SCAN DFPT Γ-point phonons, permittivity and Born charges with their ground state (13 atoms, 80 k-points, further k-points of its own for the field's response): 16 s on 16 vCPUs (AMD EPYC).", "pydefect, finite-size charge corrections, 20 runs: 2 to 3 s each on 4 vCPUs, summing to 48 s.", "Its runs, timed or not, include those on the perfect crystal, and the semilocal search for the defect's structures."]}}